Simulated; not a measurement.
{"formula": "Mg4PdAu5", "space_group": "P4/mmm", "property": "orbital make-up of the electronic states", "method": {"name": "r²SCAN, with Löwdin's projections of the states", "program": "our DFT code", "known_error": "In our tests on 61 crystals, our DFT code and VASP agreed within 0.05 eV on a centre and 1 point on a share nine times in ten, but another choice of orbitals often changes a share by 10 to 60% of itself, and typically moves a centre by 0.1 eV, or by 0.3 for an early metal's d and 0.7 for a metal's p."}, "notes": ["Our DFT code projects the states on free atoms' orbitals, made orthogonal by Löwdin's method, and our own script averages over energy, so counts and shares are approximate.", "A shell's centre is the mean energy of the middle 80% of its filled states, over all its element's atoms, and its marks are the means around their 10% and 90% points. Its count includes its share of the bonds, so a formally empty shell has one too.", "Energies are from the Fermi level, and states are counted down to −12 eV. A shell may have gaps between its marks, so its centre is a mean and needn't be a level. Weight in a distant band can pull a mark far out, and the centre too.", "Densities of states are of both spins, and are converged to about 5%, except beside narrow peaks and in dips. Those at the Fermi level are averaged over about 0.1 eV, so beside a steep edge they take in its tail.", "These states are calculated without spin–orbit coupling, which would split Au 5d."], "caution": "Some of these results are doubtful; see the notes after them.", "values": {"filled_shells": {"Pd 4d": {"electrons_per_atom": 9.5, "centre_eV": -2.3, "lower_mark_eV": -5.1, "upper_mark_eV": -1.1}, "Au 5d": {"electrons_per_atom": 9.8, "centre_eV": -4.89, "lower_mark_eV": -6.0, "upper_mark_eV": -3.3}}, "states_at_the_fermi_level_per_eV_per_atom": 0.31, "mean_states_per_eV_per_atom_in_ranges_from_the_fermi_level": {"−1.5 to 0 eV": 0.43, "−0.3 to 0 eV": 0.32, "0 to 0.3 eV": 0.29, "0 to 1.5 eV": 0.27}, "shares_at_the_fermi_level_percent": {"Pd 4d": 11, "Au 5d": 9, "the rest": 80}, "states_at_the_fermi_level_per_eV_per_atom_of_its_element": {"Pd 4d": 0.35, "Au 5d": 0.055}}, "structure": {"cell": {"a": 3.344, "c": 15.4}, "sites": [["Mg", "2g", 0, 0, 0.1906], ["Mg", "2g", 0, 0, 0.3976], ["Pd", "1a", 0, 0, 0], ["Au", "1d", 0.5, 0.5, 0.5], ["Au", "2h", 0.5, 0.5, 0.0982], ["Au", "2h", 0.5, 0.5, 0.2956]], "relaxed_in": "r²SCAN", "starting_structure": "a calculated one from the Alexandria database"}, "ground_state": {"method": "r²SCAN", "program": "our DFT code", "energy_above_hull_meV_per_atom": 54, "magnetic_order": "none"}, "notes_on_the_results": {"notes": ["Within 1.5 eV of the Fermi level the density of states, per eV and atom and averaged over about 0.1 eV, is highest (0.80) at −1.30 eV. It stays above half of that from −2.53 to −0.98 eV, which reaches beyond those 1.5 eV. Within 1.5 eV of the Fermi level it is lowest (0.25) at +1.15 eV.", "The rest of the states lies in shells that aren't named, such as most elements' outer s, or in no orbital, as between the atoms. At the Fermi level it is so large that the named shells are a poor description. Most metals' empty p shells aren't projected on, so their neighbours' counts and shares take in part of that weight.", "The remaining notes are on the crystal's structure and ground state.", "Another structure of this formula, one from Alexandria in space group C2/m, lies 23 meV per atom below the crystal."]}, "run_times": {"this_property": ["Our DFT code, r²SCAN single point with density of states (10 atoms, 363 k-points, 2,000-point k-mesh for the density of states): 38 s on 16 vCPUs (Intel Xeon)."]}}